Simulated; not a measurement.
{"step": "C2H2* → CHC* + H*", "face": "CoSi(100)", "about": "Part of a network of reactions for the thermal atomic layer deposition of CoSi on itself. The slab was cut from the crystal at rev-vdW-DF2's lattice (a = 4.419 Å), and is 7.5 Å thick, with its lowest 50% of atoms held and Co and Si outermost. In rev-vdW-DF2 it had the lowest surface energy, by only 1 to 3%, of 29 endings of 6 low-index faces that aren't polar, each in its smallest cell, at chemical potentials midway between those of the film's equilibria with its two neighbouring solids. In rev-vdW-DF2's tests of this slab with Cl, CO and an adatom, a finer k-mesh than the energies' moved an energy of adsorption by up to 0.008 eV (0.5%), a wider cell (where the site was the same) by 0.005 eV (0.3%), and more held layers by 0.01 eV (0.7%), where the percentages are of those energies' mean size. The clean slab has no moment in rev-vdW-DF2, but r²SCAN+rVV10 has a magnetic state that is 20 meV an atom lower, which isn't used.", "method": "Plane-wave PAW DFT in our DFT code. rev-vdW-DF2 made the structures and vibrations, from starts that learned potentials proposed, and r²SCAN+rVV10, optB88-vdW and RPBE are single points on those structures. optB88-vdW is close kin to rev-vdW-DF2, so their agreement shows little, and RPBE has no dispersion, so it binds large fragments too weakly. A star marks what is adsorbed. Each fragment is alone in its cell on a clean face, where a film that grows is crowded and rough. Energies are electronic, with no zero-point energy unless they say so. The slab is Co48Si48, with its lowest 48 atoms held, in a cell of 1.17 nm² by 22.5 Å, with a dipole correction. Its k-mesh is 2×2 shifted for structures and 3×3 for energies, which are extrapolated from a Gaussian smearing of 0.2 eV. Each energy had a search for lower electronic states. rev-vdW-DF2's also tested for a magnet, and the other methods have spin only where it found one. Wavenumbers are with the slab held still, so by the reduced mass the stretch of a bond to one of its atoms is too low, by up to about half where that atom is much the lighter. Reactants and products are each at their lowest found, and apart, from runs that aren't among those timed here. Free molecules and solids were relaxed in rev-vdW-DF2 too, in cells and meshes of their own, and each method has one cutoff for them and the slab. Atoms count as bonded within 1.22 times the sum of their covalent radii plus 0.1 Å, and hollows of different stacking aren't told apart.", "search": "The learned potential PET-MAD began 18 scans and 40 guesses with the bonds half made, and refined the lowest, which it also tried at 24 other places. Another learned potential climbed from 32 copies of the lowest tops. DFT tried 2 of the lowest paths, and a lower one may exist. Moves between sites and conformers are taken to be faster than the step. One calculator jumped between all these structures, which is the likely cause of any warning on its trajectory's energy.", "known_errors": ["Against 15 barriers of small molecules on Ru, Rh, Ir and NiAl, derived from measurements (three are those of functionals that match molecular beams, one of them RPBE), the mean absolute error was 0.41 eV (46% of the mean size) in rev-vdW-DF2, 0.50 (55%) in r²SCAN+rVV10, 0.35 (39%) in optB88-vdW and 0.16 (18%) in RPBE. On average rev-vdW-DF2 put the 7 from the gas 0.56 eV (77%) too low, the 5 splittings on the surface 0.29 eV (31%) too low and the 3 recombinations 0.28 eV (22%) too high. In rev-vdW-DF2, 29 differences between them of over 0.2 eV (0.87 on average) were 58% off, and 86% had the right sign. So rev-vdW-DF2 missed our pass mark (0.2 eV and 25%, with differences under 50% off and 85% right in sign). RPBE met it. Trends between faces are barely tested. No measured case had a halogen, a precursor or a large ligand, or was on Mo or a silicide.", "A random 162 steps were searched again on PET-MAD alone, about three times as hard and from another seed. In rev-vdW-DF2 its top was over 0.1 eV lower (about 14% of a typical barrier) in 24, and that much higher in 11. Only 10 of the lower ones were converged saddles that lead to the products, and those were at most 0.5 eV lower.", "As a test of the program alone, VASP made r²SCAN+rVV10 single points on the same structures for 1099 steps of smaller fragments without spin. Its barriers differed from our DFT code's by a mean 0.004 eV (0.6% of their mean size), and by at most 0.03."], "outcome": "The top is a saddle that was converged on DFT's forces, with a negative curvature along its mode. DFT relaxations from its two sides gave the structures before and after it. Those could stop at 0.05 eV/Å, so either may be a shelf and no true minimum.", "top_above_the_reactants_eV": {"rev-vdW-DF2": 0.79, "r²SCAN+rVV10": 0.74, "optB88-vdW": 0.83, "RPBE": 0.97, "range": "0.23 eV, 28% of their mean size (0.09 eV without RPBE)"}, "top_above_the_free_molecule_eV": {"rev-vdW-DF2": -1.28, "r²SCAN+rVV10": -1.52, "optB88-vdW": -1.1, "RPBE": -0.37, "range": "1.15 eV, 108% of their mean size (0.42 eV without RPBE)", "signs": "agree"}, "reaction_energy_eV": {"rev-vdW-DF2": 0.6, "r²SCAN+rVV10": 0.57, "optB88-vdW": 0.53, "RPBE": 0.45, "range": "0.15 eV, 28% of their mean size (0.07 eV without RPBE)", "signs": "agree"}, "rates": {"about": "By transition-state theory, at kT/h over the highest in free energy of the top and the two sides, with no tunnelling, diffusion or count of equivalent paths. Where two fragments meet, a constant is per site, and is to be multiplied by both coverages. The adsorbate's atoms vibrate harmonically on a rigid slab, with imaginary modes and those under 50 cm⁻¹ raised to that, which understates the entropy of what is loosely bound.", "°C": [200, 300, 400], "forward": {"rev-vdW-DF2_zero_point_change_to_the_top_eV": -0.15, "rev-vdW-DF2_prefactor_over_the_top_at_300_°C_per_s": "1.2e+13", "log10_rate_constant_per_s": {"rev-vdW-DF2": [6.2, 7.5, 8.4], "r²SCAN+rVV10": [6.7, 7.9, 8.7], "optB88-vdW": [5.7, 7.0, 8.0], "RPBE": [4.2, 5.8, 7.0], "range": [2.5, 2.1, 1.7], "range_without_RPBE": [1.0, 0.9, 0.7]}}, "backward": {"rev-vdW-DF2_zero_point_change_to_the_top_eV": -0.01, "rev-vdW-DF2_prefactor_over_the_top_at_300_°C_per_s": "2.8e+12", "log10_rate_constant_per_s": {"rev-vdW-DF2": [10.6, 10.9, 11.1], "r²SCAN+rVV10": [10.8, 11.1, 11.3], "optB88-vdW": [9.3, 9.9, 10.3], "RPBE": [7.0, 8.0, 8.7], "range": [3.8, 3.1, 2.6], "range_without_RPBE": [1.5, 1.2, 1.0]}}, "from_the_gas": {"about": "Of an ideal gas that is trapped at every collision, and then either leaves or takes this step, on 15 sites a nm².", "collisions_per_site_and_s_at_10_Pa": [16000.0, 14000.0, 13000.0], "log10_chance_per_collision": {"rev-vdW-DF2": [0.0, 0.0, 0.0], "r²SCAN+rVV10": [0.0, 0.0, 0.0], "optB88-vdW": [0.0, 0.0, 0.0], "RPBE": [-0.1, -0.4, -0.8], "range": [0.1, 0.4, 0.8], "range_without_RPBE": [0.0, 0.0, 0.0]}}}, "in_rev-vdW-DF2": {"apart": {"C2H2*": "C to 1 Co and 1 Si; C to 2 Co", "CHC*": "C to 1 Co and 1 Si; C to 1 Co", "H*": "H to 1 Co and 1 Si"}, "along_the_path": {"before": {"eV_against_the_top_on_the_structures_mesh": -0.53, "parting_C3–H4_Å": 1.14, "bonded": "C to 1 Co and 1 Si; C to 2 Co and 1 Si"}, "top": {"eV_against_the_top_on_the_structures_mesh": 0.0, "parting_C3–H4_Å": 1.78, "bonded": "C to 1 Co and 1 Si; C to 2 Co and 1 Si; H to 1 Co"}, "after": {"eV_against_the_top_on_the_structures_mesh": -0.09, "parting_C3–H4_Å": 2.41, "bonded": "C to 1 Co and 1 Si; C to 2 Co and 1 Si; H to 1 Co"}}, "at_the_top": {"bonds_to_the_slab_Å": {"C1–Si(s)": [1.89], "C1–Co(s)": [2.15], "C3–Co(s)": [1.81, 2.05], "C3–Si(s)": [1.93], "H4–Co(s)": [1.52]}, "own_bonds_Å": {"C1–H2": 1.1, "C1–C3": 1.38}, "bader_charge_e": -1.59, "bader_charges_e": {"C1": -0.72, "H2": 0.07, "C3": -0.86, "H4": -0.07}, "work_function_eV": {"clean": 4.79, "with_it": 4.72}, "d_band_centre_of_the_bonded_atoms_when_clean_eV": -1.2, "largest_move_of_a_slab_atom_Å": 0.2, "wavenumbers_cm-1": "605i 282 379 403 430 499 605 759 1055 1335 1857 3017", "structure_Å": "C1 0.00 0.00 1.15; H2 0.21 -0.70 1.98; C3 -1.27 0.26 0.67; H4 -2.78 -0.02 1.56; Co(s) -0.33 -0.80 -0.82; Si(s) 1.31 0.90 0.14; Si(s) -1.44 1.64 -0.67; Co(s) -2.91 -0.18 0.06"}}, "notes": ["No barrier was sought between the gas and its adsorbed state."], "run_times": ["a search for a fragment's poses with the learned potential PET-MAD (100 atoms): 299 s on 16 vCPUs (AMD EPYC).", "a search for a step's saddles with the learned potential PET-MAD (100 atoms): 1,176 s on 16 vCPUs (AMD EPYC).", "rev-vdW-DF2 search for a saddle and its ends in our DFT code, with the learned potential PET-MAD choosing the steps (100 atoms): 620 s on 16 vCPUs (AMD EPYC).", "rev-vdW-DF2 relaxation of a slab in our DFT code (96 atoms): 26 s on 16 vCPUs (AMD EPYC).", "rev-vdW-DF2 single point on a slab in our DFT code, with a search for lower electronic states, 3 runs (96 to 100 atoms): 20 to 669 s each on 16 vCPUs (AMD EPYC).", "r²SCAN+rVV10 single point on a slab in our DFT code, with a search for lower electronic states, 2 runs (96 to 100 atoms): 140 to 227 s each on 16 vCPUs (AMD EPYC).", "optB88-vdW single point on a slab in our DFT code, with a search for lower electronic states, 2 runs (96 to 100 atoms): 38 to 77 s each on 16 vCPUs (AMD EPYC).", "RPBE single point on a slab in our DFT code, with a search for lower electronic states, 2 runs (96 to 100 atoms): 33 to 64 s each on 16 vCPUs (AMD EPYC, Intel Xeon).", "searches for saddles and their ends with a learned potential, and not DFT (100 atoms): 25 s on one shared H100.", "rev-vdW-DF2 force constants of an adsorbate by finite differences in our DFT code (100 atoms): 646 s on 16 vCPUs (Intel Xeon)."]}